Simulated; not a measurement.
{"reaction": "TaCl5 + HF → TaFCl4 + HCl", "what": "Exchange of Cl in tantalum pentachloride with HF, in the gas", "about": "Each species is calculated as one uncharged molecule in vacuum, in its lowest form found, whatever its form in a real solid, liquid or vapour. Molecules are chosen to fill series, and some have never been made.", "series": ["Exchange of Cl in MCl5 with HF, in the gas", "Exchange of X in TaX5 with HF, in the gas", "Exchange of Cl in TaCl5 with a co-reactant, in the gas"], "method": {"program": "The DFT code, in Gaussian basis sets, with all electrons and scalar relativity (X2C).", "structures": "Shapes, conformers and spins were searched with the learned potential OrbMol-v2. The lowest few of each spin were then relaxed in PBE0-D3(BJ), which also gave the harmonic vibrations. That used x2c-TZVPPall on C and H, and the energies' basis on other atoms.", "energies": "Single points on those structures, each with a search for lower electronic states, in x2c-TZVPPall (quadruple zeta from K on) with added diffuse functions, and with no counterpoise correction. Open shells are unrestricted, and so is a singlet where that lowers it. Each species has the spin that is lowest in ωB97M-V, which is the main method. ωB97M(2) is a double hybrid.", "CCSD(T)": "On restricted Hartree–Fock orbitals, in x2c-TZVPPall, plus MP2's change on going to x2c-QZVPPall with added diffuse functions. Hf to Hg instead have cc-pwCVTZ-PP and cc-pwCVQZ-PP, with core potentials. The valence is correlated, with any shells just under it, and the rest is frozen. It isn't extrapolated to a complete basis.", "thermal_terms": "An ideal gas at 1 bar, of rigid rotors with PBE0-D3(BJ)'s unscaled harmonic vibrations. The entropy of modes under about 100 cm⁻¹ is damped by Grimme's formula. Only one conformer counts, so entropies and free energies of floppy molecules are rough. All the methods share these terms, and the spin–orbit shift.", "charges_and_bond_orders": "Intrinsic charges and spin populations come from the DFT code's own form of intrinsic atomic orbitals, and bond orders are Wiberg–Mayer indices in similar orbitals.", "spin_orbit_coupling": "Its shift is that of self-consistent two-component PBE0, in a triple-zeta basis with spin–orbit core potentials on heavy atoms. A light degenerate radical has its first-order lowering instead, and a free F, Cl or Br atom has its hydride's shift plus that lowering (an atom's from the DFT code's built-in PBE atom)."}, "check_against_measurements": "On 30 measured exchange enthalpies (nearly all the mean, per ligand, of replacing all of a centre's halides, methyls or hydrides with HF or water), ωB97M-V is off by a mean of 5 kJ/mol (11%), and passes the marks that were set beforehand. Its changes between like molecules are 19% off, and 58 of the 58 clear ones have the right sign. The other methods' mean errors are PBE0-D3(BJ) 15% on 32, r²SCAN-D4 10% on 32, ωB97M(2) 9.7%, CCSD(T) 7.6%. Cases that the two ωB97M functionals were probably fitted to don't count for those.", "check_of_the_search": "Of 139 random reactions that were searched again, with 2.5 times the effort and other random starts, 0 of 263 species and 2 of 32 saddles came out over 4 kJ/mol lower. The largest fall in a barrier was 41 kJ/mol (13%). The reaction enthalpies moved by a mean of 0.1 kJ/mol (0.04%). That leaves out 1 whose repeat hadn't ended.", "products_less_reactants": {"enthalpy_at_298_K_kJ_per_mol": {"ωB97M-V": -35.8, "PBE0-D3(BJ)": -24.5, "r²SCAN-D4": -36.2, "ωB97M(2)": -32.0, "CCSD(T)": -32.4}, "agreement": "The 5 values agree on its sign. They span 12 kJ/mol, or 33% of ωB97M-V's.", "its_parts_kJ_per_mol": {"ωB97M-V electronic energy": -30.6, "spin–orbit shift": 0.2, "PBE0-D3(BJ) zero-point energy": -4.6, "heating to 298 K": -1.0}, "PBE0-D3(BJ)_entropy_at_298_K_J_per_mol_K": 10, "ωB97M-V_Gibbs_energy_at_1_bar_kJ_per_mol": {"298 K": -39, "500 K": -41, "700 K": -43}, "D3(BJ)_dispersion's_part_of_PBE0's_value_kJ_per_mol": 5.5}, "barrier": {"path": "One step, in the reactant's spin, in which one molecule of the co-reactant binds to the centre, and passes a hydrogen to the leaving ligand's donor atom. No other mechanism was searched, and one may be faster. Any complex of the two reactants isn't calculated here. Where a Lewis acid meets a base such as NH3 or H2O, the barrier from their complex can be higher by 100 kJ/mol or more.", "search": "It's the lowest found in 16 tries with the learned potential OrbMol-v2, refined in PBE0-D3(BJ). It was followed downhill to both sides in PBE0-D3(BJ) too.", "check_against_measurements": "This kind of step is unchecked, as the check had no such case. A check on 9 measured activation energies (of β-hydride elimination from alkyls of B, Al and Ga, and of the decay of SiH4, Si2H6 and GeH4) missed its marks, as only 5 gave a saddle in PBE0. With ωB97M-V added for such saddles, 9 of the same cases give one, and ωB97M-V is off by a mean of 10 kJ/mol (6.3%), and most on Si2H6, whose saddle lies under its products. Its changes between like molecules are 83% off, and too few are clear for a verdict.", "notes": ["The saddle lies below the separate reactants, which first bind to each other."], "from_the_separate_reactants_to_the_saddle_without_tunnelling": {"enthalpy_at_298_K_kJ_per_mol": {"ωB97M-V": -6.0, "PBE0-D3(BJ)": -3.4, "r²SCAN-D4": -17.0, "ωB97M(2)": -2.9, "CCSD(T)": 0.3}, "agreement": "The 5 values leave its sign open, as at least one is within 4 kJ/mol of zero. They span 17 kJ/mol, or 286% of ωB97M-V's.", "its_parts_kJ_per_mol": {"ωB97M-V electronic energy": 2.9, "spin–orbit shift": 0.7, "PBE0-D3(BJ) zero-point energy": -4.1, "heating to 298 K": -5.5}, "PBE0-D3(BJ)_entropy_at_298_K_J_per_mol_K": -137, "ωB97M-V_Gibbs_energy_at_1_bar_kJ_per_mol": {"298 K": 35, "500 K": 63, "700 K": 91}, "D3(BJ)_dispersion's_part_of_PBE0's_value_kJ_per_mol": -6.7}, "saddle_in_PBE0-D3(BJ)": {"imaginary_wavenumber_cm⁻¹": 614, "breaking": [{"bond": "F–H", "length_Å": 1.202, "order": 0.32}, {"bond": "Ta–Cl", "length_Å": 2.616, "order": 0.4}], "forming": [{"bond": "Cl–H", "length_Å": 1.509, "order": 0.53}, {"bond": "Ta–F", "length_Å": 2.076, "order": 0.41}], "moving_hydrogen's_intrinsic_charge_e": 0.34, "centre's_intrinsic_charge_e": 1.4, "atoms_Å": "Ta 0.000 0.000 0.000; Cl -1.511 -1.737 -0.072; Cl 1.534 -1.103 -1.228; Cl 1.132 2.002 -0.126; Cl -2.031 1.447 0.791; Cl 0.613 -0.403 2.130; F -1.142 0.785 -1.547; H -1.828 1.282 -0.695"}}, "rates": {"method": "Transition-state theory for this one path, with no tunnelling or recrossing, for a free precursor molecule in 100 Pa of the co-reactant. It's capped where the step or its reverse would outrun the collisions of hard spheres 5 Å across. Where the two bind by over about 90 kJ/mol, most of the precursor can be held as their complex, and reacts more slowly than this. It's the forward rate alone, in the high-pressure limit, so a small molecule at a reactor's pressure can be far slower, and a surface far faster. The rates aren't checked against measurements, and an error of 10 kJ/mol changes one 8-fold at 300 °C. The methods share their entropies, whose error can be tenfold too, and isn't in the spread.", "200 °C": {"log10_of_the_rate_per_s": {"ωB97M-V": 3.5, "PBE0-D3(BJ)": 3.2, "r²SCAN-D4": 4.7, "ωB97M(2)": 3.1, "CCSD(T)": 2.8}, "spread_across_methods_in_powers_of_ten": 1.9, "in_ωB97M-V": {"set_by": "the saddle", "ΔH_kJ_per_mol": -7, "log10_of_the_prefactor_of_exp(−ΔH/RT)_per_s": 2.7}}, "300 °C": {"log10_of_the_rate_per_s": {"ωB97M-V": 3.4, "PBE0-D3(BJ)": 3.2, "r²SCAN-D4": 4.4, "ωB97M(2)": 3.1, "CCSD(T)": 2.9}, "spread_across_methods_in_powers_of_ten": 1.6, "in_ωB97M-V": {"set_by": "the saddle", "ΔH_kJ_per_mol": -7, "log10_of_the_prefactor_of_exp(−ΔH/RT)_per_s": 2.8}}, "400 °C": {"log10_of_the_rate_per_s": {"ωB97M-V": 3.4, "PBE0-D3(BJ)": 3.2, "r²SCAN-D4": 4.3, "ωB97M(2)": 3.2, "CCSD(T)": 2.9}, "spread_across_methods_in_powers_of_ten": 1.3, "in_ωB97M-V": {"set_by": "the saddle", "ΔH_kJ_per_mol": -6, "log10_of_the_prefactor_of_exp(−ΔH/RT)_per_s": 2.9}}}, "species": [{"species": "TaCl5", "name": "tantalum pentachloride", "formula": "Cl5Ta", "spin": "singlet", "starts_relaxed": {"by the learned potential": 16, "by DFT, until clearly higher": 3}, "in_PBE0-D3(BJ)": {"bonds_to_the_centre": [{"ligand": "Cl", "count": 3, "distances_Å": {"Ta–Cl": 2.264}, "bond_order": 1.07, "relaxed_force_constant_N_per_m": 247, "ligand's_intrinsic_charge_e": -0.23}, {"ligand": "Cl", "count": 2, "distances_Å": {"Ta–Cl": 2.313}, "bond_order": 0.95, "relaxed_force_constant_N_per_m": 227, "ligand's_intrinsic_charge_e": -0.3}], "angles_degrees": {"Cl–Ta–Cl": [90, 120, 180]}, "centre's_charge_e": {"intrinsic": 1.3, "Bader": 2.6}, "dipole_moment_D": 0.01, "highest_filled_level_eV": -9.15, "orbital_gap_eV": 5.49, "zero_point_energy_kJ_per_mol": 17.2, "entropy_at_298_K_J_per_mol_K": 399, "strongest_harmonic_infrared_bands_[cm⁻¹,km/mol]": [[140, 9], [166, 10], [371, 182], [409, 194]], "atoms_Å": "Ta 0.000 0.000 0.000; Cl -1.525 -1.192 -1.175; Cl 1.696 -1.302 -0.883; Cl 0.947 1.844 -0.910; Cl -1.696 1.304 0.880; Cl 0.581 -0.656 2.087"}}, {"species": "HF", "name": "hydrogen fluoride", "formula": "HF", "smiles": "F", "spin": "singlet"}, {"species": "TaFCl4", "name": "tetrachlorofluorotantalum", "formula": "Cl4FTa", "spin": "singlet", "starts_relaxed": {"by the learned potential": 16, "by DFT, until clearly higher": 4}, "in_PBE0-D3(BJ)": {"bonds_to_the_centre": [{"ligand": "F", "count": 1, "distances_Å": {"Ta–F": 1.87}, "bond_order": 0.81, "relaxed_force_constant_N_per_m": 427, "ligand's_intrinsic_charge_e": -0.44}, {"ligand": "Cl", "count": 3, "distances_Å": {"Ta–Cl": 2.263}, "bond_order": 1.06, "relaxed_force_constant_N_per_m": 256, "ligand's_intrinsic_charge_e": -0.24}, {"ligand": "Cl", "count": 1, "distances_Å": {"Ta–Cl": 2.314}, "bond_order": 0.97, "relaxed_force_constant_N_per_m": 237, "ligand's_intrinsic_charge_e": -0.33}], "angles_degrees": {"Cl–Ta–Cl": [91, 120], "Cl–Ta–F": [89, 180]}, "centre's_charge_e": {"intrinsic": 1.49, "Bader": 2.73}, "dipole_moment_D": 0.13, "highest_filled_level_eV": -9.35, "orbital_gap_eV": 6.04, "zero_point_energy_kJ_per_mol": 19.5, "entropy_at_298_K_J_per_mol_K": 395, "strongest_harmonic_infrared_bands_[cm⁻¹,km/mol]": [[147, 13], [215, 15], [356, 54], [412, 220], [656, 142]], "atoms_Å": "Ta 0.000 0.000 0.000; F 0.639 0.228 -1.742; Cl -2.104 -0.063 -0.833; Cl -0.791 -0.282 2.156; Cl 1.218 -1.903 0.143; Cl 0.938 1.985 0.551"}}, {"species": "HCl", "name": "hydrogen chloride", "formula": "HCl", "smiles": "Cl", "spin": "singlet"}], "run_times": ["search over shapes, conformers and spins, with the learned potential OrbMol-v2, 4 runs (2 to 6 atoms): 9 to 17 s each on 4 vCPUs (AMD EPYC).", "PBE0-D3(BJ) relaxations and vibrations, in the DFT code, 4 runs (2 to 6 atoms): 4 to 501 s each on 4 vCPUs (AMD EPYC).", "single points in four functionals, with PBE0's charges and bond orders, in the DFT code, 4 runs (2 to 6 atoms): 8 to 70 s each on 4 vCPUs (AMD EPYC).", "PBE0 single points without and with spin–orbit coupling, in the DFT code, 5 runs (2 to 8 atoms): 3 to 13 s each on 4 vCPUs (AMD EPYC).", "CCSD(T) in a triple-zeta basis, and MP2 in a quadruple-zeta one, in the DFT code, 3 runs (6 to 8 atoms): 40 to 113 s each on 16 vCPUs (AMD EPYC).", "CCSD(T) in a triple-zeta basis, and MP2 in a quadruple-zeta one, in the DFT code, 2 runs (2 atoms): 3 s each on 4 vCPUs (AMD EPYC).", "search for the saddle point, with the learned potential OrbMol-v2 (8 atoms): 93 s on 4 vCPUs (AMD EPYC).", "PBE0-D3(BJ) saddle search and vibrations, in the DFT code (8 atoms): 359 s on 8 vCPUs (AMD EPYC).", "single points in four functionals, with PBE0's charges and bond orders, in the DFT code (8 atoms): 58 s on 8 vCPUs (AMD EPYC)."]}